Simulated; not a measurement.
{"formula": "Fe3Rh", "space_group": "P4/mmm", "property": "relaxed structure and formation energy", "method": {"name": "r²SCAN", "program": "dft", "known_error": "On magnetic metals in our tests, it missed measured formation enthalpies by 0.08 eV per atom and volumes by 2% on average. Its competing phases and elements may have used any of our builds. Put on one zero, their energies agreed within 0.13 meV per atom in nine of ten, but about one magnetic run in fifty ended in another state."}, "notes": ["A learned potential took the relaxation's first steps, and DFT finished it. No distortion of lower symmetry was looked for, except any that an order of spins or orbitals brings, so the crystal may be unstable against one.", "The hull is built from a list of measured and predicted phases of these elements, in the same method. Most of those were relaxed by a learned potential and then loosely by DFT, which in a few left the potential's cell as it was.", "In our tests the cohesive energies of 22 transition metals missed by 0.4 eV per atom on average, and a compound carries its elements' errors in proportion.", "The states at the Fermi level are averaged over about 0.1 eV.", "A label such as Fe1 counts that element's sites, in the structure's order.", "The formation energy is relative to ferromagnetic bcc Fe and fcc Rh.", "r²SCAN puts the magnetic metals Cr, Fe and Co too low in energy beside many of their compounds, so one that has been made can seem unstable, most of all where that element is among its competing phases. In our tests, the formation energies of CoSb, Co₂P, Zr₂Co, HfCo₂, FeGe, FeSi and Cr₃Si lay about 0.1 to 0.2 eV per atom above measured ones, but those of Pt's alloys with Cr or Fe (CrPt₃, FePt, FePt₃ and Fe₃Pt) lay about as far below.", "The calculation leaves out spin–orbit coupling, which is strong on Rh, and can change or remove the moments, and with them the order and any gap.", "r²SCAN can give a metal moments that are too large, or that the real one lacks, and can choose the wrong order."], "values": {"formation_energy_eV_per_atom": -0.152, "energy_above_hull_meV_per_atom": 12, "cohesive_energy_eV_per_atom": 5.01, "band_gap_eV": 0.0, "states_at_fermi_level_per_eV_per_atom": 0.31, "unenhanced_sommerfeld_coefficient_mJ_per_K2_per_mol_of_atoms": 0.72, "density_g_per_cm3": 8.9, "volume_Å3_per_atom": 12.62, "magnetic_order": "ferromagnetic", "kind_of_order_is_decided_in_this_method": true, "net_moment_μB_per_formula_unit": 9.63, "dimensions_of_bonding": 3, "is_polar": false, "nearest_neighbours_Å": {"Fe–Fe": 2.54, "Fe–Rh": 2.54}, "neighbours": {"Fe1": "10 Fe (8 at 2.54 and 2 at 2.93 Å) and 4 Rh at 2.94 Å", "Fe2": "10 Fe (4 at 2.54, 2 at 2.93 and 4 at 2.94 Å) and 4 Rh at 2.54 Å", "Rh": "12 Fe (8 at 2.54 and 4 at 2.94 Å) and 2 Rh at 2.93 Å"}, "lowest_mixture_of_other_formulas": [{"formula": "Fe5Rh", "space_group": "C2/m", "share_of_atoms": 0.5, "formation_energy_eV_per_atom": -0.109, "structure_is_from": "Alexandria"}, {"formula": "Fe2Rh", "space_group": "I4/mmm", "share_of_atoms": 0.5, "formation_energy_eV_per_atom": -0.193, "structure_is_from": "OQMD"}], "energy_above_that_mixture_meV_per_atom": -1}, "measured": ["Measured on Fe0.75Rh0.25 (alloy): saturation moment per atom 2.39 μB (0 K)."], "structure": {"cell": {"a": 4.153, "c": 2.927}, "sites": [["Fe", "1a", 0, 0, 0], ["Fe", "2e", 0, 0.5, 0.5], ["Rh", "1c", 0.5, 0.5, 0]], "relaxed_in": "r²SCAN", "before_relaxation": {"source": "a guess, made by putting other elements into another crystal's structure, and relaxing or resizing it with learned potentials", "space_group": "P4/mmm", "cell": {"a": 4.153, "c": 2.927}, "sites": [["Fe", "1a", 0, 0, 0], ["Fe", "2e", 0, 0.5, 0.5], ["Rh", "1c", 0.5, 0.5, 0]]}}, "notes_on_the_results": {"notes": ["The crystal lies 12 meV per atom above another structure of this formula, one from Alexandria in space group P4/mmm too but with its atoms arranged differently. That structure has a formation energy of −0.165 eV per atom and 12.6 Å³ per atom, and is listed with 4 atoms in its primitive cell. On its own mesh of k-points, that structure's gap is zero in r²SCAN.", "The relaxed crystal is itself among the listed phases, one built by analogy with a form of Fe₃Co."]}, "run_times": {"relaxation_and_ground_state": ["The learned potential PET-OMat, first guess at the structure, which DFT may not use (4 atoms): 11 s on 4 vCPUs (AMD EPYC).", "r²SCAN single point, 14 runs: from 6 s (4 atoms, 160 k-points, spin-polarised) to 31 s (8 atoms, 448 k-points, spin-polarised, light settings) on 4 vCPUs (AMD EPYC), summing to 3.2 min.", "r²SCAN single point, 3 runs (spin-polarised): from 9 s (8 atoms, 8×8×8 k-mesh, light settings) to 15 s (16 atoms, 256 k-points, light settings) on 16 vCPUs (AMD EPYC), summing to 37 s.", "r²SCAN relaxation (4 atoms, 784 k-points, spin-polarised, 5 steps): 16 s on 4 vCPUs (AMD EPYC).", "r²SCAN relaxation, 3 runs (spin-polarised): from 16 s (4 atoms, 4,096 k-points, 5 steps) to 17 s (8 atoms, 378 k-points, 8 steps) on 16 vCPUs (AMD EPYC), summing to 49 s.", "r²SCAN single point with band energies (4 atoms, 4,096 k-points, bands at 375 k-points, spin-polarised): 11 s on 16 vCPUs (AMD EPYC).", "Together these used 40 vCPU-minutes."]}}